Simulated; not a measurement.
{"formula": "Th7Rh3", "space_group": "P6_3mc", "property": "relaxed structure and ground state", "method": {"name": "PBE", "program": "VASP 6.6.1", "in_general": "The crystal is relaxed with density functional theory in VASP, a plane-wave PAW code, using PBE, a GGA functional, with spin. DFT starts from a learned potential's guess (PET-MAD or PET-OMat) where that lies near the starting structure, and from the starting structure too where the guess goes far. A few collinear magnetic orders are tried wherever a moment survives, and the relaxation keeps the starting symmetry unless such an order lowers it. All this is at 0 K, for perfectly ordered crystals, without zero-point energy, spin–orbit coupling, a Hubbard U or long-range dispersion forces. VASP gives the energies, forces and stresses, and our own optimiser moves the atoms and the cell, with the stress corrected for the finite cutoff."}, "notes": ["Thorium has no stable isotope, so this crystal is radioactive."], "structure": {"cell": {"a": 10.048, "c": 6.305}, "sites": [["Th", "2b", "1/3", "2/3", 0], ["Th", "6c", 0.1278, 0.8722, 0.1822], ["Th", "6c", 0.4573, 0.5427, 0.4781], ["Rh", "6c", 0.186, 0.814, 0.7358]], "relaxed_in": "PBE", "starting_structure": "a measured one from the Crystallography Open Database", "before_relaxation": {"space_group": "P6_3mc", "cell": {"a": 10.028, "c": 6.293}, "sites": [["Th", "2b", "1/3", "2/3", 0], ["Th", "6c", 0.126, 0.874, 0.19], ["Th", "6c", 0.456, 0.544, 0.47], ["Rh", "6c", 0.185, 0.815, 0.75]]}}, "values": {"volume_Å3_per_atom": 27.56, "density_g_per_cm3": 11.65, "formation_energy_eV_per_atom": -0.576, "band_gap_eV": 0.0, "magnetic_order": "none"}, "measured": ["Measured at an unlisted temperature: a = 10.028 Å and c = 6.293 Å (Ferro and Rambaldi, Acta Crystallographica 14, 1094, 1961; COD 2310902). The relaxed volume is 0.6% larger. In the measured cell, the relaxed fractional coordinates put every atom within 0.08 Å of its measured place."], "notes_on_the_results": {"notes": ["Relaxed Th₇Rh₃: space group P6_3mc, 20 atoms in the primitive cell, 27.56 Å³ per atom, 11.65 g/cm³", "Neighbours: Th1 has 3 Rh at 3.06 Å and 12 Th at 3.65 to 3.94 Å. Th2 has 4 Rh (2 at 2.89, 1 at 2.99 and 1 at 3.63 Å) and 11 Th at 3.63 to 3.86 Å. Th3 has 4 Rh (2 at 2.89 and 2 at 3.58 Å, the nearest two 101° apart) and 11 Th at 3.48 to 3.94 Å. Rh has 9 Th (6 at 2.89 to 3.06 and 3 at 3.58 to 3.63 Å).", "Formation energy: −0.576 eV per atom, from fcc Th (space group Fm-3m) and fcc Rh (space group Fm-3m).", "Magnetism: no moments. No lower state came from starting with parallel spins.", "Band gap (PBE): none, so it is a metal. The density of states at the Fermi level, averaged over about 0.1 eV, is 1.17 per eV per atom."]}, "run_times": {"this_calculation": ["VASP, PBE single point, 4 runs (20 atoms): from 2.1 min (12 k-points, spin-polarised, light settings) to 5.3 min (112 k-points) on 32 vCPUs, summing to 14 min.", "The learned potential PET-OMat, finite-difference Hessian to precondition DFT's relaxation (20 atoms): 13 s on 4 vCPUs (AMD EPYC).", "VASP, PBE relaxation (20 atoms, 45 k-points, 4 steps): 7.2 min on 32 vCPUs (AMD EPYC).", "VASP, PBE single point with band energies (20 atoms, 112 k-points, bands at 52 k-points): 13 min on 32 vCPUs (AMD EPYC).", "Together these used 19 vCPU-hours."]}}